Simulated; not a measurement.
{"formula": "BiAl2Se4", "space_group": "P4/nnc", "property": "point defect", "of": {"defect": "Cl on Se's site"}, "method": {"name": "DD-RSH-CAM supercell at one k-point, with the atoms held where r²SCAN+rVV10 left them after a search in PBEsol, and corrected for its size", "program": "VASP 6.6.1, with our DFT code for the band gap and the permittivities, and pydefect 0.10.1 for the correction", "known_error": "Seventeen donors' levels were 0.19 eV from measured ones on average, but the six deeper than 0.1 eV were 0.4 off and the worst 1.7."}, "notes": ["Charges from +1 to −1 were calculated, in a supercell of 56 atoms whose images lie 11.0 Å apart. There, at one mean-value k-point, away from Γ, VASP relaxed ten defect structures with PBEsol, and then, with r²SCAN+rVV10, the best at each charge that the defect held. A relaxation stops, often at its first step in the second functional, once it is predicted to gain under 4 meV more in the first or 8 meV in the second, and that gain is counted. One that runs out of steps may have up to 50 meV left. The size correction (after Kumagai and Oba) uses a static permittivity of 8.7 to 17.3 by axis.", "VASP then ran DD-RSH-CAM on four of the defect's structures and on the perfect cell, with the atoms held. Those are the states that were stable in r²SCAN or might become so, and the hybrid hasn't tested any other charge. The valence-band top is the perfect cell's highest level, moved by r²SCAN's step from its k-point to the true top, and the gap of 3.3 eV is DD-RSH-CAM's by our DFT code. These values leave out spin–orbit coupling, which narrows the ground state's gap by 0.87 eV. DD-RSH-CAM's share of exact exchange falls from 100% at short range to 14% at long range, which is the inverse of the crystal's electronic permittivity, and is half way between at 0.4 Å.", "Only the nearest neighbours are listed, so longer bonds may be left out.", "The remaining notes are on the crystal's structure and ground state.", "Without spin–orbit coupling, the gap in r²SCAN+rVV10 of a compound of Pb, Bi or Po can be far wider than the real one, as it is in PbTe and Bi₂Te₃.", "With spin–orbit coupling a gap in r²SCAN+rVV10 is usually too narrow, so it needn't be nearer the real one than the gap without."], "caution": "The crystal's structure or ground state is in some doubt; see the notes after the results.", "values": {"host_band_gap_eV": 3.3, "stable_charges": [1, -1], "transition_levels": [{"charges": "+1/-1", "above_valence_band_eV": 2.43, "below_conduction_band_eV": 0.88}]}, "structure": {"origin_choice": 2, "cell": {"a": 7.793, "c": 12.445}, "sites": [["Bi", "4e", 0.25, 0.25, 0.1235], ["Al", "4c", 0.25, 0.75, 0.75], ["Al", "4d", 0.25, 0.75, 0], ["Se", "16k", 0.0785, 0.5893, 0.1253]], "relaxed_in": "r²SCAN+rVV10", "starting_structure": "a calculated one from the Materials Project"}, "ground_state": {"method": "r²SCAN+rVV10", "program": "our DFT code", "energy_above_hull_meV_per_atom": 0, "magnetic_order": "none"}, "notes_on_the_results": {"notes": ["As the Fermi level rises through the gap, the defect's charge goes from +1 to −1. (+1/−1) lies 2.43 eV above the valence-band top and 0.88 eV below the conduction-band bottom. It takes more than one electron at once (negative U), and there the charge 0 lies 0.15 eV higher.", "Counting from the valence-band top, the study from r²SCAN+rVV10's energies, in HSE06's gap of 3.0 eV, has (+1/0) at 2.10 eV; (0/−1) unsettled at 2.26 eV. That puts (+1/0) 0.92 eV below HSE06's conduction-band bottom. That study's energy at a charge of 0 isn't plain r²SCAN's, whose self-interaction tends to spread a carrier. The trapped electron's energy is taken from its orbital, as calculated in the same structure without that carrier.", "At a charge of +1, it has 2 Al at 2.33 Å, where Se had 2 Al at 2.40 Å, and lies 0.3 Å off the site. At a charge of −1, it has 1 Al at 2.20 Å, where Se had 2 Al at 2.40 Å (of which 1 Al is now 3.05 Å away), and lies 1.0 Å off the site, and one Bi atom has moved 0.9 Å towards the defect's site.", "With self-interaction taken out, the study in r²SCAN traps an electron 0.92 eV from the conduction-band bottom, at a charge of 0. Methods can differ by half an eV or more on such a carrier, even on one structure.", "The remaining notes are on the crystal's structure and ground state.", "The ground state's band edges weren't searched for again with spin–orbit coupling, so its gap with that may be too wide."]}, "run_times": {"this_property": ["Our DFT code, r²SCAN DFPT permittivity and Born charges with their ground state (28 atoms, 36 k-points, further k-points of its own for the field's response): 85 s on 4 vCPUs (AMD EPYC 9R45).", "Our DFT code, RPA@r²SCAN dielectric matrix at one q-point with its ground state (28 atoms, 1 k-point, 3,153 empty bands, 100 eV screening cutoff): 2.2 min on 16 vCPUs (AMD EPYC).", "Our DFT code, DD-RSH-CAM single point (28 atoms, 18 k-points): 2.9 min on 32 vCPUs (AMD EPYC).", "Our DFT code, DD-RSH-CAM's screened stand-in single point with band energies (28 atoms, 18 k-points, bands at 4 k-points): 4.1 min on 32 vCPUs (AMD EPYC).", "Our DFT code, r²SCAN single point (28 atoms, 18 k-points): 23 s on 4 vCPUs (AMD EPYC).", "Our DFT code, r²SCAN single point (28 atoms, 75 k-points): 14 s on 16 vCPUs (AMD EPYC).", "Our DFT code, r²SCAN single point with band energies, 6 runs (28 atoms, 18 k-points): from 11 s (bands at 8 k-points) to 19 s (bands at 30 k-points) on 16 vCPUs (AMD EPYC), summing to 1.7 min.", "Our DFT code, r²SCAN single point with band energies (28 atoms, 32 k-points, bands at 4 k-points): 33 s on 4 vCPUs (AMD EPYC).", "Our DFT code, HSE06 single point with band energies (28 atoms, 18 k-points, bands at 5 k-points): 3.6 min on 32 vCPUs (AMD EPYC).", "Our DFT code, r²SCAN DFPT Γ-point phonons, permittivity and Born charges with their ground state (28 atoms, 36 k-points, further k-points of its own for the field's response): 2.7 min on 16 vCPUs (AMD EPYC).", "pydefect, finite-size charge corrections, 25 runs: 2 to 4 s each on 4 vCPUs, summing to 70 s.", "Its runs, timed or not, include those on the perfect crystal, and the semilocal search for the defect's structures."]}}